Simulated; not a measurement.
{"formula": "SrCuThSe4", "space_group": "P2_1/m", "property": "Bader charges", "method": {"name": "r²SCAN+rVV10, with Bader's analysis of the density", "program": "our DFT code", "known_error": "In our tests on over 100 crystals, our DFT code's and VASP's mean charges of an element differed by 0.01 e in the median, and by about 0.3 e at most, in perchlorates, where our DFT code's match a calculation with all the electrons."}, "notes": ["Sites are numbered by element in the order of the structure's list, and are given only where an element's atoms differ by 0.05 e or more.", "A Bader charge is not an oxidation state: in a salt it's usually smaller, and in an alloy it also counts how the atoms share the space.", "Our own script averages the atoms' charges, and gives any maximum of the density on a bond between two like atoms of a non-metal or metalloid to those atoms.", "Electrons between the atoms, as in an electride, count as an atom's unless the density has a maximum there.", "The values leave out spin–orbit coupling."], "structure": {"cell": {"a": 7.067, "b": 5.97, "c": 8.602, "beta": 107.46}, "sites": [["Sr", "2e", 0.2383, 0.25, 0.4377], ["Cu", "2e", 0.752, 0.25, 0.8158], ["Th", "2e", 0.233, 0.25, 0.9354], ["Se", "2e", 0.9224, 0.25, 0.099], ["Se", "2e", 0.9304, 0.25, 0.6233], ["Se", "4f", 0.4843, 0.5108, 0.7654]], "relaxed_in": "r²SCAN+rVV10", "starting_structure": "a calculated one from the Alexandria database"}, "values": {"mean_charges_e": {"Sr": 1.53, "Cu": 0.33, "Th": 2.21, "Se": -1.02}, "charges_of_unlike_sites_e": {"Se1": -1.11, "Se2": -1.16, "Se3": -0.9}, "mean_basin_volumes_Å3": {"Sr": 19.1, "Cu": 13.4, "Th": 21.3, "Se": 29.8}}, "ground_state": {"method": "r²SCAN+rVV10", "program": "our DFT code", "energy_above_hull_meV_per_atom": 13, "magnetic_order": "none"}, "run_times": {"this_property": ["Our DFT code, r²SCAN+rVV10 single point with Bader charges (14 atoms, 252 k-points): 56 s on 16 vCPUs (Intel Xeon)."]}}